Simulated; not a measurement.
{"formula": "BaIrSn2Ge", "space_group": "I4mm", "property": "Mössbauer parameters", "of": {"nucleus": "193Ir"}, "method": {"name": "r²SCAN", "program": "dft", "known_error": "These runs use's own PAW data, which differ from the ground state's."}, "notes": ["Spin–orbit coupling is left out, which can move the gradients at and beside Ir and Sn. In our tests it moved some heavy elements' by next to nothing, and Bi's in Bi₂Se₃ by over half."], "values": {"sites": {"Ir": {"isomer_shift_mm_per_s": -0.15, "quadrupole_splitting_mm_per_s": -0.27, "Vzz_1e21_V_per_m2": -1.78, "asymmetry": 0, "Vzz_axis": "along c (towards a neighbouring Ge)"}}}, "structure": {"cell": {"a": 4.779, "c": 10.905}, "sites": [["Ba", "2a", 0, 0, 0], ["Ir", "2a", 0, 0, 0.3515], ["Sn", "4b", 0, 0.5, 0.2438], ["Ge", "2a", 0, 0, 0.5705]], "relaxed_in": "r²SCAN", "starting_structure": "a calculated one from the Open Quantum Materials Database"}, "ground_state": {"method": "r²SCAN", "program": "dft", "energy_above_hull_meV_per_atom": 0, "magnetic_order": "none"}, "notes_on_the_results": {"notes": ["The parameters are for atoms at rest. Velocities are for the γ ray of 73 keV. The splitting has the sign of eQVzz, for the ground level's tabulated quadrupole moment Q of +751 mb (Stone, IAEA, INDC(NDS)-0833, 2021).", "At Ir, a coarser mesh of k-points changes the quadrupole splitting by 0.03 mm/s.", "By Löwdin's projections in the DFT code, Ir's d orbitals hold 8.18 electrons, and dxy + dx²−y² − (dxz + dyz)/2 − dz² is 0.00, with z along the axis of Vzz. These counts move charge from anions to cations, so they compare only between sites with like neighbours, and to about 0.03 electron. A positive imbalance makes Vzz more positive, but uneven p orbitals, which aren't counted, often outweigh it.", "The isomer shift is against Ir metal, from the density at the nucleus by a straight line that is fitted to the measured shifts of 7 sites. So few sites make the known error itself unsure, and five of them are complex ions, which we calculated in salts of our own choice."]}, "run_times": {"this_property": ["r²SCAN single point with electric field gradients (5 atoms, 3,200 k-points): 50 s on 4 vCPUs (Intel Xeon).", "r²SCAN single point with electric field gradients on a coarser k-mesh as a check (5 atoms, 1,600 k-points): 27 s on 4 vCPUs (Intel Xeon).", "r²SCAN single point (5 atoms, 864 k-points): 23 s on 4 vCPUs (AMD EPYC).", "Together these used 6.7 vCPU-minutes."]}}